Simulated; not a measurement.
{"formula": "Sr3CrTi2O9", "space_group": "C2/m", "property": "magnetic ordering temperature, exchange couplings and magnons", "method": {"name": "r²SCAN+U (U = 1 eV on Cr and 1.4 eV on Ti) fit to collinear orders' energies, with a classical Monte Carlo", "program": "The DFT code and UppASD 6.0.2", "known_error": "On oxides and fluorides with a U it was mostly too low, and came within a quarter of the measured ordering temperature for 7 of 9 in our first test but only 1 of 11 in a second, where it gave 0.1 to 2 times the measured one, and it was far too high for a ferromagnetic iodide."}, "notes": ["The couplings are from the energies of collinear orders, with the relaxed crystal held. 15 runs were made, in cells of up to 60 atoms. The k-meshes have 30 to 64 points.", "The magnons are from linear spin-wave theory without anisotropy.", "The Curie–Weiss temperature is much rougher than an ordering temperature, and can have the wrong sign where couplings compete.", "A coupling's neighbours are the number of such pairs that an atom of its first site has, on average.", "With the same couplings, quantum spins S would have mean-field and Curie–Weiss temperatures (S + 1)/S times as large as these classical ones.", "With a U the couplings and magnons may still be too strong. Classical spins order too low, which can hide that in the temperature.", "The remaining notes are on the crystal's structure and ground state.", "r²SCAN+U can choose the wrong magnetic order, or give one to a crystal that really has none.", "With a U, an order of the d orbitals can distort a crystal far more than it really does."], "caution": "Some of these results are doubtful; see the notes after them.", "values": {"neel_temperature_K": 30, "mean_field_temperature_K": 56, "curie_weiss_temperature_K": -57, "model_keeps_the_order": true, "magnon_bandwidth_meV": 15, "fastest_magnon_speed_km_per_s": 10, "slowest_magnon_speed_km_per_s": 1.4, "mean_spins_with_what_they_induce_μB": {"Cr": 2.0}, "chief_couplings": [{"pair": "Cr–Cr", "distance_Å": 5.47, "neighbours": 2, "spins": "parallel", "J_meV": 0.22}, {"pair": "Cr–Cr", "distance_Å": 5.5, "neighbours": 4, "spins": "opposed", "J_meV": -3.47}, {"pair": "Cr–Cr", "distance_Å": 8.66, "neighbours": 4, "spins": "opposed", "J_meV": -0.19}, {"pair": "Cr–Cr", "distance_Å": 8.72, "neighbours": 4, "spins": "parallel", "J_meV": -0.15}]}, "structure": {"cell": {"a": 9.539, "b": 5.468, "c": 6.722, "beta": 90.55}, "sites": [["Sr", "2a", 0, 0, 0], ["Sr", "4i", 0.3333, 0, 0.665], ["Cr", "2c", 0, 0, 0.5], ["Ti", "4i", 0.3323, 0, 0.1692], ["O", "2b", 0, 0.5, 0], ["O", "4e", 0.25, 0.25, 0], ["O", "4i", 0.1693, 0, 0.3355], ["O", "8j", 0.0796, 0.2449, 0.6638]], "relaxed_in": "r²SCAN+U (U = 1 eV on Cr and 1.4 eV on Ti)", "starting_structure": "a calculated one from the Alexandria database"}, "ground_state": {"method": "r²SCAN+U", "program": "dft", "energy_above_hull_meV_per_atom": 10, "magnetic_order": "antiferromagnetic"}, "notes_on_the_results": {"notes": ["They are fitted to E = −Σ J e·e over pairs of unit vectors, so a positive J favours parallel spins. There are 6 couplings, out to 8.7 Å, which take in those of longer bonds. Of the couplings, 2 are too small to tell from none, and taken as none. The fit misses the energies by 0.07 meV per spin, where those energies span 15 meV per spin.", "All of one atom's couplings add up to: Cr +14.5 meV. In such a sum each counts as positive where it favours this order. In the model, parallel spins lie 15 meV per spin above this order, with the structure held.", "In the model this order is stable against every small turn, so no spiral, canting or other order lies lower.", "In one direction its order has next to no stiffness, since its layers or chains are hardly coupled or since couplings cancel, and a lone layer or chain of such spins never quite orders. So the Monte Carlo's figure is only an estimate: the temperature at which the order spreads across the finite sample that was simulated, or across one of its layers. Whether and where the real crystal orders would depend on its anisotropy and on quantum fluctuations, which are left out.", "The remaining notes are on the crystal's structure and ground state.", "The crystal's relaxation began in space group P-3m1 with 15 atoms in the primitive cell, and didn't keep that symmetry.", "In our tests on oxides of tetravalent or pentavalent Cr, so narrow a gap in r²SCAN with a U was typically a quarter of HSE06's. So it may be several times too narrow, though the only one that we could set against measurement was too wide."]}, "run_times": {"this_property": ["r²SCAN+U single point, 15 runs (spin-polarised): from 35 s (30 atoms, 64 k-points) to 1.9 min (60 atoms, 30 k-points) on 16 vCPUs (AMD EPYC), summing to 17 min.", "UppASD, classical Heisenberg Monte Carlo temperature scan with the model's ground state and spin waves (2 spins and 14 couplings per cell, supercells of some thousands of spins): 25 s on 16 vCPUs (AMD EPYC).", "Together these used 4.7 vCPU-hours."]}}